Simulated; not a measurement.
{"material": "amorphous La₀.₉Ga₀.₁O₁.₅ on GaN", "family": "amorphous insulators on GaN and silicon carbide", "design": {"channel": "GaN", "host": "La", "guest": "Ga", "share": 0.1, "nitrogen": 0}, "what": "one cell of amorphous La₀.₉Ga₀.₁O₁.₅", "formula": "Ga4La34O57", "method": "Quenched from the melt with the learned potential PET-MAD, which also gave the vibrations, and relaxed with its cell in r²SCAN (our DFT code). The gap with vibrations is from one snapshot, so its difference from the gap at rest is noisy. A gap is at Γ. It passes over one filled level for every 20 anions, and up to as many empty ones that are spread over fewer than ten atoms. The optical permittivity is from r²SCAN in VASP.", "check_against_measurements": {"summary": "Barriers for holes were compared with 18 photoemission values from three groups, mostly of simple oxides on GaN. A change of insulator within one group's values was 0.63 eV off, against 1.03 eV for predicting no change, but among the metal oxides alone it was hardly better than predicting no change. Barriers for electrons failed the same check (1.6 eV off, no better than no change), and oxynitrides, the interface's own dipole and the other properties are unchecked.", "properties": {"barrier for holes": {"bar": "missed, with an error in a change of 0.63 eV, where 0.5 was allowed and predicting no change gives 1.03", "least_change_taken_as_resolved": "0.65 eV"}}, "failed": {"barrier for electrons": "an error in a change of 1.63 eV, against a bar of 0.50 and 1.60 for predicting no change"}}, "known_limit": "Against 12 measured cases on GaN and SiC, ten of this method's conduction edges were within about 0.8 eV, as often high as low. MgO's was about 3 eV too low, and that of an oxide of Al and Ti 1.5 eV too high. So a change in the barrier for electrons between insulators was no better than predicting none.", "caveats": ["By our own rule, a cell is partly crystallised if its cations' strongest Bragg peak is over half a perfect crystal's. Glassy ones have 0.15 to 0.4 of it, and some lie between.", "The hybrid's gaps of these glasses can miss those of real films by about 2 eV either way. Silica's is 9.9 eV against a measured 8.9 (Afanas'ev and Stesmans, 2000), and MgO's barriers on GaN are 2.3 eV for holes and 0.1 for electrons, against a measured 1.2 and 2.8 (Supardan and colleagues, 2019)."], "quench_ps": 13.8, "partly_crystallised": false, "density_g_cm3": 6.209, "optical_permittivity_zz": 4.208, "gap_ev": {"r2scan": 3.922, "hse06": 4.909, "dielectric_dependent_pbe0": 5.537, "dielectric_dependent_pbe0_with_vibrations": 5.318}, "cations": {"Ga": {"anions_around": 4.25, "median_bond_angstrom": 1.865}, "La": {"anions_around": 6.676, "median_bond_angstrom": 2.466}}, "largest_force_left_ev_angstrom": 0.062, "structure_from_learned_potential": {"lattice_angstrom": [[11.601, 0.0, 0.0], [0.0, 11.601, 0.0], [0.0, 0.0, 11.601]], "sites_fractional": [["O", 0.5005, 0.0936, 0.2417], ["O", 0.0051, 0.501, 0.6523], ["La", 0.568, 0.1595, 0.0186], ["La", 0.3996, 0.6885, 0.3664], ["La", 0.4466, 0.8866, 0.1328], ["O", 0.2817, 0.0082, 0.1175], ["La", 0.3555, 0.3508, 0.4638], ["O", 0.2836, 0.1279, 0.4571], ["La", 0.7489, 0.3911, 0.9383], ["La", 0.9692, 0.6438, 0.0447], ["La", 0.3084, 0.1768, 0.2095], ["Ga", 0.1406, 0.1801, 0.4013], ["O", 0.9132, 0.406, 0.0649], ["O", 0.1652, 0.2176, 0.0715], ["La", 0.6726, 0.2016, 0.3051], ["La", 0.9043, 0.0271, 0.4117], ["La", 0.8205, 0.9615, 0.0591], ["O", 0.8752, 0.2889, 0.7943], ["O", 0.0211, 0.0009, 0.0798], ["O", 0.5194, 0.0687, 0.66], ["O", 0.6273, 0.5567, 0.2989], ["La", 0.9709, 0.21, 0.1479], ["La", 0.2026, 0.8794, 0.5277], ["O", 0.8677, 0.6995, 0.2258], ["O", 0.3367, 0.8479, 0.9536], ["Ga", 0.4865, 0.7229, 0.6401], ["O", 0.0301, 0.1731, 0.5177], ["O", 0.4181, 0.2888, 0.0888], ["La", 0.1982, 0.5746, 0.6262], ["O", 0.808, 0.7699, 0.7266], ["O", 0.6441, 0.5407, 0.7637], ["Ga", 0.8721, 0.1348, 0.8355], ["La", 0.6951, 0.2175, 0.6311], ["La", 0.7085, 0.7471, 0.3447], ["La", 0.5103, 0.4863, 0.1386], ["O", 0.816, 0.5872, 0.4522], ["La", 0.6894, 0.6996, 0.8952], ["O", 0.0059, 0.5061, 0.3275], ["O", 0.7846, 0.0598, 0.7223], ["La", 0.4558, 0.473, 0.7611], ["La", 0.0308, 0.4263, 0.8444], ["La", 0.3984, 0.9203, 0.785], ["La", 0.9902, 0.832, 0.7852], ["O", 0.5629, 0.2965, 0.4574], ["O", 0.5852, 0.2694, 0.8249], ["O", 0.8581, 0.7913, 0.9616], ["O", 0.9876, 0.0278, 0.8463], ["O", 0.4235, 0.5057, 0.9554], ["O", 0.3725, 0.6714, 0.7406], ["O", 0.1369, 0.241, 0.8399], ["O", 0.4044, 0.6841, 0.1587], ["O", 0.2079, 0.6599, 0.4253], ["O", 0.7794, 0.3841, 0.5701], ["La", 0.9704, 0.3779, 0.4829], ["La", 0.6236, 0.4899, 0.4839], ["O", 0.7996, 0.1512, 0.9819], ["O", 0.5406, 0.8493, 0.322], ["La", 0.279, 0.3425, 0.9534], ["O", 0.5697, 0.81, 0.7539], ["O", 0.0893, 0.7028, 0.8931], ["O", 0.2154, 0.9845, 0.7114], ["O", 0.0737, 0.7508, 0.6127], ["La", 0.185, 0.1885, 0.6632], ["O", 0.1636, 0.4867, 0.0383], ["O", 0.3766, 0.4802, 0.3055], ["O", 0.3943, 0.1144, 0.8855], ["O", 0.1244, 0.7012, 0.1598], ["O", 0.2279, 0.4854, 0.8034], ["O", 0.6895, 0.5587, 0.0436], ["O", 0.8589, 0.2997, 0.3155], ["O", 0.421, 0.5195, 0.5565], ["O", 0.8233, 0.8509, 0.4697], ["O", 0.4045, 0.8435, 0.5646], ["O", 0.0524, 0.8867, 0.3938], ["La", 0.1834, 0.5137, 0.2397], ["La", 0.2758, 0.6558, 0.9587], ["O", 0.6099, 0.9572, 0.0294], ["O", 0.8678, 0.549, 0.8654], ["O", 0.5967, 0.6964, 0.5285], ["La", 0.1661, 0.0539, 0.9463], ["O", 0.075, 0.0977, 0.2864], ["La", 0.8164, 0.4843, 0.2289], ["La", 0.7, 0.9066, 0.6272], ["La", 0.14, 0.8972, 0.2131], ["Ga", 0.465, 0.1814, 0.7588], ["O", 0.1845, 0.312, 0.3222], ["O", 0.6591, 0.3199, 0.1289], ["O", 0.7075, 0.0817, 0.4763], ["O", 0.3723, 0.2869, 0.6879], ["La", 0.4629, 0.0012, 0.4302], ["O", 0.1784, 0.3732, 0.5563], ["O", 0.3102, 0.8917, 0.3419], ["La", 0.8228, 0.5783, 0.6634], ["La", 0.9878, 0.696, 0.4102], ["O", 0.8177, 0.0639, 0.2349]]}, "structure_after_r2scan": {"lattice_angstrom": [[11.77, 0.108, -0.103], [0.108, 11.341, -0.136], [-0.103, -0.136, 11.852]], "sites_fractional": [["O", 0.4928, 0.0923, 0.2526], ["O", 0.0057, 0.488, 0.6633], ["La", 0.5673, 0.1602, 0.0077], ["La", 0.3934, 0.6944, 0.3632], ["La", 0.4473, 0.8883, 0.1299], ["O", 0.2801, 0.0065, 0.1154], ["La", 0.3629, 0.3603, 0.4636], ["O", 0.2945, 0.141, 0.4578], ["La", 0.748, 0.388, 0.9341], ["La", 0.9728, 0.6493, 0.0525], ["La", 0.3119, 0.1813, 0.2081], ["Ga", 0.1499, 0.1882, 0.4063], ["O", 0.9128, 0.4008, 0.0627], ["O", 0.1659, 0.226, 0.0713], ["La", 0.6686, 0.1929, 0.3001], ["La", 0.9015, 0.0313, 0.4194], ["La", 0.8213, 0.9709, 0.0576], ["O", 0.8782, 0.2888, 0.8011], ["O", 0.0199, 0.0197, 0.0834], ["O", 0.5202, 0.0608, 0.6599], ["O", 0.63, 0.5573, 0.2941], ["La", 0.9862, 0.2155, 0.1584], ["La", 0.1974, 0.8714, 0.5315], ["O", 0.8525, 0.6897, 0.2242], ["O", 0.3554, 0.8488, 0.9478], ["Ga", 0.4818, 0.7049, 0.6267], ["O", 0.0403, 0.177, 0.5161], ["O", 0.4169, 0.2927, 0.0899], ["La", 0.1922, 0.5724, 0.6333], ["O", 0.805, 0.7658, 0.7308], ["O", 0.6532, 0.5273, 0.7717], ["Ga", 0.8643, 0.13, 0.8258], ["La", 0.6838, 0.2129, 0.621], ["La", 0.7046, 0.7532, 0.3418], ["La", 0.5089, 0.4884, 0.136], ["O", 0.8279, 0.5744, 0.4548], ["La", 0.6911, 0.7003, 0.8949], ["O", 0.0057, 0.4946, 0.3172], ["O", 0.7941, 0.0591, 0.7], ["La", 0.4644, 0.4739, 0.7641], ["La", 0.0287, 0.4181, 0.8518], ["La", 0.4001, 0.9112, 0.777], ["La", 0.9834, 0.8273, 0.7919], ["O", 0.5629, 0.298, 0.4555], ["O", 0.5838, 0.2697, 0.8205], ["O", 0.8536, 0.7935, 0.9676], ["O", 0.9808, 0.0242, 0.8521], ["O", 0.4257, 0.5022, 0.9512], ["O", 0.366, 0.6742, 0.7407], ["O", 0.1448, 0.2328, 0.8396], ["O", 0.3886, 0.685, 0.1542], ["O", 0.2084, 0.658, 0.4356], ["O", 0.7796, 0.3753, 0.5699], ["La", 0.9631, 0.3812, 0.477], ["La", 0.6359, 0.4926, 0.4755], ["O", 0.7767, 0.145, 0.9593], ["O", 0.532, 0.8454, 0.3175], ["La", 0.2802, 0.344, 0.9537], ["O", 0.5667, 0.7932, 0.7438], ["O", 0.0952, 0.7402, 0.9262], ["O", 0.2223, 0.9903, 0.7033], ["O", 0.0744, 0.7484, 0.626], ["La", 0.1946, 0.1966, 0.6611], ["O", 0.1648, 0.5031, 0.0425], ["O", 0.3811, 0.4814, 0.3067], ["O", 0.3956, 0.1196, 0.8794], ["O", 0.0937, 0.7066, 0.205], ["O", 0.2217, 0.4848, 0.8091], ["O", 0.6814, 0.5576, 0.0378], ["O", 0.8512, 0.2959, 0.3219], ["O", 0.4427, 0.541, 0.5632], ["O", 0.8251, 0.8492, 0.4679], ["O", 0.4014, 0.8304, 0.5562], ["O", 0.0494, 0.892, 0.3991], ["La", 0.1839, 0.5139, 0.241], ["La", 0.2809, 0.66, 0.9499], ["O", 0.6118, 0.9597, 0.0367], ["O", 0.8752, 0.555, 0.8701], ["O", 0.6078, 0.7031, 0.5236], ["La", 0.1629, 0.052, 0.9463], ["O", 0.0833, 0.1022, 0.2929], ["La", 0.8118, 0.4789, 0.2212], ["La", 0.6967, 0.8925, 0.6223], ["La", 0.1397, 0.9074, 0.2214], ["Ga", 0.4659, 0.1796, 0.7559], ["O", 0.1904, 0.3144, 0.3197], ["O", 0.6582, 0.3159, 0.1257], ["O", 0.6927, 0.0734, 0.4688], ["O", 0.3814, 0.2918, 0.6809], ["La", 0.4587, 0.0028, 0.434], ["O", 0.187, 0.3784, 0.5483], ["O", 0.3022, 0.8944, 0.3466], ["La", 0.8265, 0.5668, 0.6699], ["La", 0.986, 0.695, 0.3937], ["O", 0.817, 0.0534, 0.2417]]}, "run_times": ["r²SCAN and HSE06 on the channel's crystal in our DFT code (4 atoms): 11 s on 16 vCPUs (Intel Xeon).", "melt, quench and vibrations of the glass with PET-MAD, 6 runs (95 atoms): 1,772 to 2,278 s each on 4 vCPUs (AMD EPYC, Intel Xeon).", "r²SCAN relaxation of the glass in our DFT code, 6 runs (95 atoms): 140 to 1,035 s each on 16 vCPUs (AMD EPYC).", "levels of the glass in our DFT code, once with HSE06 and twice with dielectric-dependent PBE0, 6 runs (95 atoms): 300 to 562 s each on 16 vCPUs (AMD EPYC, Intel Xeon).", "melt and quench of the insulator on the channel with PET-MAD, 10 runs (277 atoms): 1,305 to 1,828 s each on 16 vCPUs (AMD EPYC).", "r²SCAN relaxation of the stack in our DFT code, 10 runs (367 atoms): 391 to 1,354 s each on 16 vCPUs (AMD EPYC, Intel Xeon)."]}